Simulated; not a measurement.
{"formula": "Rb3PO4", "space_group": "Pnma", "property": "lattice thermal conductivity", "of": {"temperature_K": 600}, "method": {"name": "the phonons' Boltzmann equation with three-phonon, four-phonon and isotope scattering, and wave-like tunnelling between branches, on forces from r²SCAN", "program": "The DFT code, phono3py 4.13 and FourPhonon 1.3, with our own scripts for the force constants", "known_error": "In our tests near 300 K, some in PBEsol, crystals that were too anharmonic for this method or had imaginary modes came out at 0.3 to 4 times the measured value."}, "notes": ["The crystal is taken as perfectly ordered, and any mixing of its elements on one kind of site, as in a solid solution, would usually lower the conductivity, and greatly if their masses differ widely.", "An element's sites are numbered in the order in which the structure lists them.", "Wavevectors q are in the reciprocal axes of the conventional cell.", "The remaining notes are on the crystal's structure and ground state.", "The gap in r²SCAN is typically 20 to 30% too narrow, by our tests."], "caution": "Some of these results are doubtful; see the notes after them.", "values": {"conductivity_W_per_m_K": null}, "structure": {"cell": {"a": 11.674, "b": 8.439, "c": 6.188}, "sites": [["Rb", "4c", 0.0716, 0.25, 0.1369], ["Rb", "8d", 0.1438, 0.0076, 0.6913], ["P", "4c", 0.3856, 0.25, 0.7805], ["O", "4c", 0.2722, 0.25, 0.9119], ["O", "4c", 0.4875, 0.25, 0.9427], ["O", "8d", 0.1084, 0.5988, 0.1385]], "relaxed_in": "r²SCAN", "starting_structure": "a calculated one from the Materials Project"}, "ground_state": {"method": "r²SCAN", "program": "dft", "energy_above_hull_meV_per_atom": 0, "magnetic_order": "none"}, "notes_on_the_results": {"notes": ["The conductivity isn't settled, since at 600 K the calculated widths of its phonons are on average 29.2% of their frequencies, counting none as over 100%, and we trust this perturbation theory only up to 8%. Without four-phonon scattering, whose calculated rates are unsure once they are so high, the mean width would be 9.9%. The fitted force constants give no imaginary phonon.", "The solution itself came to 0.54 W/(m K), as a mean over directions. That and the figures below may be far off, and count as no values. In our tests, crystals that were too anharmonic mostly came out at 0.4 to 0.9 times their measured conductivities, but CuI at 4 times. The force constants were fitted to the forces in 46 randomly displaced supercells, with Born charges found by perturbation theory with r²SCAN.", "By direction, the solution came to 0.57 W/(m K) along a, 0.51 along b and 0.54 along c.", "The heat capacity is 1.99 MJ/(m³ K). In displacements as large as classical thermal motion's, the cubic forces are 24% of the harmonic ones. The strongest bonds set that figure, which says little of a loosely held atom. Over all the modes, most of which carry little heat, the phonons' widths are on average 29.2% of their frequencies, and would be 9.9% without four-phonon scattering. Four-phonon collisions make 30% of the scattering of those that carry the heat.", "Half of the heat is carried by phonons below 29 cm⁻¹, and nine tenths below 100, in a spectrum that reaches 1053 and whose widest gap runs from 565 to 907. Half is carried by free paths of over 4.7 nm, in modes that hold 0.33% of the heat capacity. Half is carried by phonons that are faster than 2.0 km/s, and half by those that live longer than 2.1 ps. These medians follow whichever modes still carry the heat, so more scattering can raise them.", "By frequency, in steps of 20 cm⁻¹ from zero, the shares of the heat are 23, 48, 11, 5, 2, 2, 1, 0, 1 and 3%, with 4% above 200. By branch, counted from the lowest at each wavevector, the first 6 carry 31, 20, 22, 2, 2 and 1%, and the other 90 together 21%.", "These are the 8 modes with the largest shares of the heat on this mesh of 175 wavevectors, each with its number of equivalent wavevectors, its frequency, speed and lifetime, and their joint share: branch 1 at q = (1/5, 0, 0), ×2, 12 cm⁻¹, 2.2 km/s, 21 ps, 6.2%; branch 3 at q = (1/5, 0, 0), ×2, 22 cm⁻¹, 3.9 km/s, 6.6 ps, 6.1%; branch 1 at q = (0, 0, 1/7), ×2, 17 cm⁻¹, 2.1 km/s, 14 ps, 6.0%; branch 3 at q = (1/5, 0, 1/7), ×4, 38 cm⁻¹, 3.8 km/s, 2.6 ps, 5.5%; branch 3 at q = (0, 0, 1/7), ×2, 29 cm⁻¹, 3.7 km/s, 2.4 ps, 3.1%; branch 2 at q = (1/5, 1/5, 0), ×4, 22 cm⁻¹, 2.1 km/s, 3.6 ps, 2.5%; branch 3 at q = (0, 1/5, 0), ×2, 29 cm⁻¹, 3.6 km/s, 2.0 ps, 2.5%; branch 2 at q = (0, 1/5, 0), ×2, 19 cm⁻¹, 2.3 km/s, 4.5 ps, 2.4%. The modes nearest Γ also stand for the longer waves that the mesh misses, so their shares, and those of the lowest frequencies, depend on the mesh. The four-phonon rates are sampled at random, so the lifetime and share of a mode that is scattered mostly that way can be far off.", "It would be 22% higher without four-phonon scattering, the same with one isotope of each element, and the same by relaxation times. Tunnelling between modes gives 69% of it, or 0.37 W/(m K), which is left out of the shares of the heat above. Our own correction for the longest sound waves, which phono3py's mesh samples poorly, gives 6% of the conductivity. In grains of 100 nm, whose walls scatter every phonon, it is 0.52 W/(m K), or 96% as much. That includes 0.37 W/(m K) of tunnelling, which was calculated again with the walls' scattering added to the modes' widths. Of the heat in those grains, tunnelling aside, half is carried below 32 cm⁻¹ and nine tenths below 112, and the lowest three branches carry 71%. With tunnelling, the conductivity within such a grain is 0.54 W/(m K) along a, 0.51 along b and 0.52 along c. Tunnelling isn't calculated again for the mean values without four-phonon scattering and with one isotope of each element, but is held at 0.37 W/(m K).", "By the fitted force constants, the lowest optical mode at Γ is 45 cm⁻¹, with 93% of its kinetic energy on Rb (52% on Rb2 and 41% on Rb1); and the lowest mode of the waves that double the cell, at q = (1/2, 0, 0), is 31 cm⁻¹, moving the atoms mostly along c, with 75% of its kinetic energy on Rb (49% on Rb2 and 26% on Rb1) and 17% on O. Under 40 cm⁻¹ the fit can be off by tens of cm⁻¹, and can hide a weak instability. A mode can be low because its atoms are heavy, so these shares needn't show which atom is held most loosely.", "At 600 K its phonons are strongly damped. Heat then also shifts their frequencies, which is left out, and can change the value by a third or more. The widths and the four-phonon share may be too high, and the conductivity too low, since the crystal has stiff bonds, with phonons up to 1053 cm⁻¹, and where such bonds swing, as in a molecular ion, this method can overstate four-phonon scattering.", "A separate calculation of its harmonic spectrum, by frozen waves, found no imaginary mode at its own wavevectors."]}, "run_times": {"this_property": ["Drawing of randomly displaced supercells: 3 s on 4 vCPUs (AMD EPYC).", "r²SCAN single point, 50 runs: from 10 s (128 atoms, 1 k-point) to 48 s (160 atoms, 4 k-points) on 16 vCPUs (AMD EPYC), summing to 18 min.", "r²SCAN DFPT permittivity and Born charges with their ground state (32 atoms, 16 k-points, further k-points of its own for the field's response): 28 s on 16 vCPUs (AMD EPYC).", "phono3py and FourPhonon, phonon Boltzmann transport with three-phonon scattering and randomly sampled four-phonon processes, after a fit of force constants to given forces (32 atoms, 175 three-phonon q-points): 6.0 min on 16 vCPUs (AMD EPYC).", "Together these used 6.4 vCPU-hours."]}}